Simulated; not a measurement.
{"formula": "AuRuF6", "space_group": "C2/m", "property": "magnetic ground state among collinear orders", "method": {"name": "r²SCAN+rVV10", "program": "dft", "known_error": "On insulators without a U in our tests, it told rightly whether a magnet has a net moment or is an antiferromagnet in 124 of 135, missed measured ordered moments by 0.4 μB on average, and gave an order to 9 of 22 that really have none. Its competing phases and elements may have used any of our builds. Put on one zero, their energies agreed within 0.13 meV per atom in nine of ten, but about one magnetic run in fifty ended in another state."}, "notes": ["The moments are spins alone, and a site's is that within a sphere whose radius is about 0.4 of its atom's shortest bond. That holds only a third to three quarters of a 4d or 5d ion's spin.", "A label such as F1 counts that element's sites, in the structure's order.", "The values with spin–orbit coupling rest on a further run, with no atom moved and the spins started along c. All the others leave it out.", "Without a U, the gap in r²SCAN+rVV10 of a compound with moments on an open d shell can be several times too narrow.", "With spin–orbit coupling a gap in r²SCAN+rVV10 is usually too narrow, so it needn't be nearer the real one than the gap without.", "The magnetic orders were compared without spin–orbit coupling, which is strong on Ru, and can change which is lowest."], "caution": "Some of these results are doubtful; see the notes after them.", "structure": {"cell": {"a": 5.824, "b": 7.724, "c": 4.793, "beta": 94.38}, "sites": [["Au", "2a", 0, 0, 0], ["Ru", "2d", 0, 0.5, 0.5], ["F", "4i", 0.2071, 0, 0.6509], ["F", "8j", 0.1121, 0.3322, 0.7558]], "relaxed_in": "r²SCAN+rVV10", "starting_structure": "a calculated one from the Alexandria database"}, "values": {"magnetic_order": "antiferromagnetic", "kind_of_order_is_decided_in_this_method": true, "net_moment_μB_per_formula_unit": 0.0, "site_moments_μB": {"Ru": [1.54, -1.54], "F1": [0.08, -0.08], "F2": [0.13, -0.13]}, "with_spin_orbit": {"sizes_of_spin_moments_μB": {"Ru": 1.51}}, "without_it_on_the_same_k_points": {"sizes_of_spin_moments_μB": {"Ru": 1.54}}, "list_of_orders": [{"order": "the ground state's order (spins opposed in all of the Ru–Ru pairs at 4.78 Å and none at 4.84 Å)", "energy_meV_per_magnetic_atom": -4.6}, {"order": "spins opposed in all of the Ru–Ru pairs at 4.78 Å and all at 4.84 Å", "energy_meV_per_magnetic_atom": -3.8}, {"order": "spins opposed in all of the Ru–Ru pairs at 4.78 Å and half at 4.84 Å", "energy_meV_per_magnetic_atom": -2.2}, {"order": "spins opposed in none of the Ru–Ru pairs at 4.78 Å and all at 4.84 Å", "energy_meV_per_magnetic_atom": -1.5}, {"order": "parallel spins", "energy_meV_per_magnetic_atom": 0}]}, "ground_state": {"method": "r²SCAN+rVV10", "program": "dft", "energy_above_hull_meV_per_atom": 57}, "notes_on_the_results": {"notes": ["By their coarse meshes of k-points, the list's energies can be several meV off.", "Spins are opposed in all of the Ru–Ru pairs at 4.79 Å and in none at 4.84 Å. The spins form alternating (001) layers, 4.8 Å apart.", "This is the lowest state found from 12 collinear starts. The list's distances and energies, per Ru, are from rougher runs with fewer k-points, on the structure relaxed from parallel spins. With the two compared states relaxed and with the full k-points, this state lies 4.8 meV per Ru below parallel spins. The list leaves out further states, from +0.2 up."]}}